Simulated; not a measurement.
{"formula": "Fe2B2O5", "space_group": "P-1", "property": "relaxed structure and ground state", "method": {"name": "BEEF-vdW", "program": "VASP 6.6.1", "in_general": "The crystal is relaxed with density functional theory in VASP, a plane-wave PAW code, using BEEF-vdW, a nonlocal van der Waals functional that was trained on molecules, solids and surfaces, with spin. DFT starts from a learned potential's guess (PET-MAD or PET-OMat) where that lies near the starting structure, and from the starting structure too where the guess goes far. A few collinear magnetic orders are tried wherever a moment survives, and the relaxation keeps the starting symmetry unless such an order lowers it. All this is at 0 K, for perfectly ordered crystals, without zero-point energy, spin–orbit coupling or a Hubbard U. VASP gives the energies, forces and stresses, and our own optimiser moves the atoms and the cell, with the stress corrected for the finite cutoff."}, "values": {"volume_Å3_per_atom": 10.53, "density_g_per_cm3": 3.74, "formation_energy_eV_per_atom": -1.739, "band_gap_eV": 0.31, "least_direct_gap_eV": 0.33, "magnetic_order": "antiferromagnetic", "net_spin_moment_μB_per_formula_unit": 0.0, "largest_atomic_spin_moment_μB": 3.33}, "structure": {"cell": {"a": 3.356, "b": 6.154, "c": 9.461, "alpha": 103.89, "beta": 91.48, "gamma": 91.88}, "sites": [["Fe", "2i", 0.2389, 0.3608, 0.099], ["Fe", "2i", 0.2732, 0.7823, 0.6314], ["B", "2i", 0.3009, 0.3158, 0.6449], ["B", "2i", 0.3451, 0.8764, 0.1668], ["O", "2i", 0.2258, 0.0866, 0.1738], ["O", "2i", 0.2337, 0.2654, 0.498], ["O", "2i", 0.2586, 0.5234, 0.7348], ["O", "2i", 0.2637, 0.6886, 0.0575], ["O", "2i", 0.4263, 0.1373, 0.7052]], "relaxed_in": "BEEF-vdW", "starting_structure": "a calculated one from the Materials Project", "before_relaxation": {"space_group": "P-1", "cell": {"a": 3.212, "b": 6.18, "c": 9.302, "alpha": 104.31, "beta": 90.26, "gamma": 91.57}, "sites": [["Fe", "2i", 0.241, 0.363, 0.1009], ["Fe", "2i", 0.2489, 0.7955, 0.6412], ["B", "2i", 0.3022, 0.3229, 0.6447], ["B", "2i", 0.3427, 0.8731, 0.1682], ["O", "2i", 0.2337, 0.0867, 0.178], ["O", "2i", 0.2376, 0.2768, 0.4969], ["O", "2i", 0.2536, 0.527, 0.7396], ["O", "2i", 0.2562, 0.6892, 0.0566], ["O", "2i", 0.4327, 0.1441, 0.703]]}}, "notes_on_the_results": {"notes": ["Relaxed Fe₂B₂O₅: space group P-1, 18 atoms in the primitive cell, 10.53 Å³ per atom, 3.74 g/cm³", "Neighbours: Fe1 has 6 O at 1.98 to 2.33 Å [FeO₆ octahedron, uneven bonds, angles 82 to 104°]. Fe2 has 6 O (4 at 2.04 to 2.17 and 2 at 2.43 to 2.53 Å). B1 and B2 have 3 O at 1.35 to 1.44 Å. O1 has 1 B at 1.35 Å and 3 Fe (1 at 1.98, 1 at 2.43 and 1 at 2.53 Å). O2 has 1 B at 1.36 Å and 2 Fe at 2.04 and 2.07 Å. O3 and O4 have 1 B at 1.37 Å and 3 Fe at 2.06 to 2.33 Å. O5 has 2 B at 1.42 and 1.44 Å (135° apart) and 1 Fe at 2.17 Å. The shortest Fe–B distance is 2.73 Å and Fe–Fe 3.25 Å.", "Formation energy: −1.739 eV per atom, from ferromagnetic bcc Fe (space group Im-3m), α-rhombohedral B (space group R-3m) and O₂ molecules.", "Magnetism: antiferromagnetic, with no net moment. Spins are parallel out to 3.38 Å, and opposed in all of the Fe2–Fe2 pairs at 4.10 Å and in all at 4.12 Å. The spins form alternating (011) layers, 4.5 Å apart. The moments within atomic spheres, whose radii are about 0.4 of each atom's shortest bond and so grow with it, are Fe1 ±3.32, Fe2 ±3.33, O1 ±0.08, O2 ±0.07, O3 ±0.08, O4 ±0.08 μB.", "This is the lowest state found from 35 collinear starts. On the structure relaxed from parallel spins, rougher runs with fewer k-points give the states these energies in meV per Fe, by the share of pairs that are opposed: this order (none of Fe1–Fe1 at 3.26 Å, none of Fe1–Fe2 at 3.30 Å, all of Fe2–Fe2 at 4.11 Å and none at 4.35 Å), −8.2; all of Fe1–Fe1 at 3.26 Å, none of Fe1–Fe2 at 3.30 Å, all of Fe2–Fe2 at 4.11 Å and none at 4.35 Å, −5.9; none of Fe1–Fe1 at 3.26 Å, none of Fe1–Fe2 at 3.30 Å, none of Fe2–Fe2 at 4.11 Å and all at 4.35 Å, −5.0; parallel, 0. With each relaxed and with the full k-points, this state lies 7.8 meV per Fe below parallel spins. The list leaves out further states, from −4.7 up.", "Band gap (BEEF-vdW): 0.31 eV, indirect. The least direct gap is 0.33 eV. That is in the zone of the magnetic cell, which is twice as large as the crystal's primitive cell and folds its bands."]}, "run_times": {"this_calculation": ["The learned potential PET-OMat, first guess at the structure, which DFT may not use (18 atoms): 10 s on 4 vCPUs (AMD EPYC).", "VASP, BEEF-vdW single point, 45 runs: from 81 s (18 atoms, 48 k-points, light settings) to 2.2 h (36 atoms, 80 k-points, spin-polarised) on 32 vCPUs, summing to 18 h.", "The learned potential PET-OMat, finite-difference Hessian to precondition DFT's relaxation, 3 runs: from 12 s to 15 s (both of those: 36 atoms) on 4 vCPUs (AMD EPYC), summing to 41 s.", "VASP, BEEF-vdW relaxation, 3 runs (spin-polarised): from 48 min (36 atoms, 32 k-points, 3 steps) to 3.3 h (36 atoms, 80 k-points, 4 steps) on 32 vCPUs (AMD EPYC), summing to 5.5 h.", "VASP, BEEF-vdW single point with band energies (36 atoms, 80 k-points, bands at 246 k-points, spin-polarised): 4.4 h on 32 vCPUs (AMD EPYC).", "Together these used 883 vCPU-hours."]}}